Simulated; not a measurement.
{"material": "WIr₃ on diamond(001)", "family": "contacts to diamond", "design": {"semiconductor": "diamond", "face": "(001)", "contact": "WIr3", "termination": null}, "name": "WIr₃ on diamond(001)", "semiconductor": "diamond", "semiconductor_face": "(001)", "contact": "WIr3", "contact_structure": "relaxed from COD 1538094", "contact_space_group": "P6_3/mmc", "spin": "none, so any magnetic order is left out", "terminating_element": null, "segregated_element": null, "method": "Periodic cells of alternating semiconductor and contact, each with two interfaces and its own orientation of the contact, which takes the strain. The learned potential PET-MAD chose each cell's endings and arrangement. Our DFT code then relaxed all but the semiconductor's middle in r²SCAN (PAW, 480 eV). A barrier joins r²SCAN's Fermi level to the bulk's HSE06 band edges through the electrostatic potential in that middle, with spin–orbit coupling in the valence edge. It and the interface energy are means of the cell's two interfaces. The interface energy is against the bulk semiconductor and the strained contact, whose strain energy is the learned potential's, at the chemical potentials given, which are in the middle of any range that is left free, and against the pure element for any added atoms. That with no reservoir has each cell at the potentials that favour it least, of those that the two crystals allow. A relaxation has settled once its forces are under 0.12 eV/Å and the next step promises under 0.03 eV, or once they are under 0.35 eV/Å and two steps have gained under 0.03 eV.", "check_against_measurements": {"summary": "This method failed its comparison with measurements on such contacts. Against published hole barriers of 38 contacts on bare or terminated diamond, it was 0.62 eV off (root mean square), and 0.31 eV too high on average. The difference between two contacts or terminations was 0.66 eV off, which ties with the 0.67 eV of predicting none. Compounds and interface energies are unchecked. That comparison came before terminated faces were made to keep their order, and a rerun of most of those cases was no better. The calculated gap is 5.30 eV, against a measured 5.47 (as quoted by Baumann and Nemanich, Journal of Applied Physics 83, 2072, 1998). So these values are this method's, and aren't known to be a real contact's.", "properties": {}}, "notes": ["every interface is clean and at 0 K; the search lets the outer 3 to 4 Å of each crystal mix, which for a reactive metal can take up most or all of the contact, as that may be only 11 Å thick", "the search is short and can miss the lowest arrangement, and the barriers have no image lowering or band bending", "the k-mesh is shifted to leave out the zone's centre, so states at a band's very edge aren't sampled; a negative barrier means that the Fermi level lies in the band, and its size is rough", "VASP supplied the band edges' small steps from the k-mesh to the true extrema, and the spin–orbit shift"], "electron_barrier_eV": 4.49, "hole_barrier_eV": 0.8, "hse06_band_gap_eV": 5.3, "interface_energy_J_per_m2": 4.49, "interface_energy_with_no_reservoir_J_per_m2": 4.49, "values_are": "means over the cells", "cells_without_a_result": 0, "barrier_standard_error_eV": 0.19, "barrier_standard_error_is": "from these cells' scatter", "chemical_potentials_against_the_elements_eV": {"C": 0.0, "W": -0.73, "Ir": -0.24}, "cells": [{"contact_face": "(20-21)", "contact_strains_percent": [4.6, -1.1], "area_angstrom2": 57.1, "formula": "C162Ir42W14", "electron_barrier_eV": 4.69, "hole_barrier_eV": 0.61, "interface_energy_J_per_m2": 4.71, "k_mesh": [6, 4, 1], "largest_force_eV_per_angstrom": 0.273, "relaxation_settled": true, "thickest_mixed_layer_angstrom": 0.0, "contact_atoms": 56, "contact_atoms_over_3.6_angstrom_from_the_semiconductors": 40, "structure_from_the_learned_potential": {"lattice_angstrom": [[2.518, 5.035, 0.0], [-10.071, 2.518, 0.0], [3.674, 0.901, 31.453]], "species": ["W", "Ir", "Ir", "Ir", "W", "Ir", "Ir", "Ir", "Ir", "W", "Ir", "Ir", "Ir", "W", "Ir", "Ir", "C", "C", "C", "C", "C", "C", "C", "C", "C", "C", "C", "C", "C", "C", "C", "C", "C", "C", "C", "C", "C", "C", "C", "C", "C", "C", "C", "C", "C", "C", "C", "C", "C", "C", "C", "C", "C", "C", "C", "C", "C", "C", "C", "C", "C", "C", "C", "C", "C", "C", "C", "C", "C", "C", "C", "C", "C", "C", "C", "C", "C", "C", "C", "C", "C", "C", "C", "C", "C", "C", "C", "C", "C", "C", "C", "C", "C", "C", "C", "C", "C", "C", "C", "C", "C", "C", "C", "C", "C", "C", "C", "C", "C", "C", "C", "C", "C", "C", "C", "C", "C", "C", "C", "C", "C", "C", "C", "C", "C", "C", "C", "C", "C", "C", "C", "C", "C", "C", "C", "C", "C", "C", "C", "C", "C", "C", "C", "C", "C", "C", "C", "C", "C", "C", "C", "C", "C", "C", "C", "C", "C", "C", "C", "C", "C", "C", "C", "C", "C", "C", "C", "C", "C", "C", "C", "C", "C", "C", "C", "C", "C", "C", "Ir", "Ir", "W", "Ir", "Ir", "Ir", "W", "Ir", "Ir", "Ir", "Ir", "W", "Ir", "Ir", "Ir", "W", "Ir", "Ir", "W", "Ir", "Ir", "W", "Ir", "Ir", "Ir", "Ir", "W", "Ir", "Ir", "W", "Ir", "Ir", "Ir", "Ir", "W", "Ir", "Ir", "W", "Ir", "Ir"], "cartesian_positions_angstrom": [[-6.707, 2.19, -11.245], [-1.579, 1.006, -11.339], [-0.372, 3.609, -11.27], [-5.458, 4.748, -11.259], [-3.06, 3.572, -10.903], [-1.802, 5.979, -10.927], [-8.139, 4.604, -10.968], [-6.898, 7.037, -10.973], [-5.095, 2.884, -9.162], [0.136, 2.274, -9.083], [-7.901, 2.752, -9.018], [-2.485, 2.088, -8.989], [-3.848, 5.345, -8.878], [-6.582, 5.271, -8.784], [-1.131, 4.647, -8.753], [1.666, 4.991, -8.689], [-2.523, 5.035, -7.223], [-5.144, 5.072, -7.175], [0.103, 5.002, -7.15], [-4.615, 2.543, -7.099], [-2.988, 2.499, -7.058], [0.491, 2.512, -7.027], [-7.902, 5.039, -7.017], [-8.036, 2.526, -7.0], [-9.702, 2.509, -6.967], [-2.588, 3.787, -6.308], [-4.988, 1.253, -6.316], [-5.008, 3.802, -6.287], [-2.551, 1.239, -6.274], [-5.105, 6.294, -6.256], [0.098, 3.779, -6.249], [-7.649, 3.771, -6.188], [0.104, 1.271, -6.183], [-7.546, 6.29, -6.154], [-3.777, 6.318, -5.409], [-1.258, 3.748, -5.413], [-6.307, 3.759, -5.395], [-1.246, 1.286, -5.392], [-3.779, 1.197, -5.338], [-3.786, 3.829, -5.331], [-6.297, 6.238, -5.282], [1.274, 3.828, -5.281], [-8.807, 3.785, -5.216], [-1.256, 2.52, -4.484], [-6.291, 2.519, -4.488], [-3.778, 5.056, -4.466], [-1.26, 5.008, -4.465], [-3.778, 2.511, -4.461], [1.259, 5.064, -4.447], [-6.293, 5.008, -4.444], [-8.81, 5.057, -4.402], [-8.814, 2.504, -4.406], [-7.553, 2.518, -3.561], [-7.553, 5.036, -3.561], [-5.036, 2.518, -3.561], [-5.036, 5.036, -3.561], [-2.518, 2.518, -3.561], [-2.518, 5.036, -3.561], [0.0, 0.0, -3.561], [0.0, 2.518, -3.561], [0.0, 5.036, -3.561], [-7.553, 3.777, -2.67], [-7.553, 6.294, -2.67], [-5.036, 3.777, -2.67], [-5.036, 6.294, -2.67], [-2.518, 3.777, -2.67], [-5.036, 1.259, -2.67], [0.0, 1.259, -2.67], [0.0, 3.777, -2.67], [-2.518, 1.259, -2.67], [-3.777, 6.294, -1.78], [-6.294, 3.777, -1.78], [-3.777, 1.259, -1.78], [-3.777, 3.777, -1.78], [-1.259, 1.259, -1.78], [-1.259, 3.777, -1.78], [-6.294, 6.294, -1.78], [-8.812, 3.777, -1.78], [1.259, 3.777, -1.78], [-6.294, 2.518, -0.89], [-6.294, 5.036, -0.89], [-3.777, 2.518, -0.89], [-3.777, 5.036, -0.89], [-1.259, 2.518, -0.89], [-1.259, 5.036, -0.89], [-8.812, 2.518, -0.89], [1.259, 2.518, -0.89], [1.259, 5.036, -0.89], [-2.518, 5.036, 0.0], [-5.036, 2.518, 0.0], [0.0, 5.036, 0.0], [-2.518, 2.518, 0.0], [0.0, 0.0, 0.0], [0.0, 2.518, 0.0], [-5.036, 5.036, 0.0], [-7.553, 2.518, 0.0], [-7.553, 5.036, 0.0], [-2.518, 6.294, 0.89], [-5.036, 3.777, 0.89], [-2.518, 1.259, 0.89], [-2.518, 3.777, 0.89], [0.0, 1.259, 0.89], [0.0, 3.777, 0.89], [-5.036, 6.294, 0.89], [-7.553, 3.777, 0.89], [-7.553, 6.294, 0.89], [-1.259, 3.777, 1.78], [-3.777, 1.259, 1.78], [1.259, 3.777, 1.78], [-1.259, 1.259, 1.78], [-6.294, 6.294, 1.78], [-8.812, 3.777, 1.78], [-3.777, 3.777, 1.78], [-3.777, 6.294, 1.78], [-6.294, 3.777, 1.78], [-1.259, 5.036, 2.67], [-3.777, 2.518, 2.67], [1.259, 5.036, 2.67], [-1.259, 2.518, 2.67], [-8.812, 2.518, 2.67], [1.259, 2.518, 2.67], [-3.777, 5.036, 2.67], [-6.294, 2.518, 2.67], [-6.294, 5.036, 2.67], [0.0, 2.518, 3.561], [0.0, 5.036, 3.561], [-7.553, 5.036, 3.561], [0.0, 0.0, 3.561], [-5.036, 5.036, 3.561], [-7.553, 2.518, 3.561], [-2.518, 2.518, 3.561], [-2.518, 5.036, 3.561], [-5.036, 2.518, 3.561], [-2.53, 3.782, 4.43], [-2.512, 1.253, 4.43], [0.003, 3.766, 4.45], [-5.042, 1.272, 4.449], [-5.036, 3.779, 4.456], [-0.006, 1.255, 4.451], [-7.555, 3.776, 4.45], [-5.028, 6.294, 4.472], [-7.552, 6.29, 4.465], [-1.269, 3.757, 5.283], [-3.777, 1.279, 5.29], [-1.264, 1.226, 5.333], [-3.779, 3.814, 5.336], [-8.811, 3.797, 5.355], [-6.302, 3.751, 5.356], [1.264, 3.769, 5.375], [-6.291, 6.289, 5.36], [-3.772, 6.298, 5.38], [-1.269, 5.031, 6.103], [-1.279, 2.464, 6.169], [-3.771, 2.583, 6.17], [-8.813, 2.571, 6.221], [-6.29, 4.974, 6.23], [1.243, 5.006, 6.281], [-3.773, 5.061, 6.288], [1.254, 2.541, 6.303], [-6.295, 2.494, 6.297], [-2.525, 2.523, 7.05], [-0.107, 5.02, 7.076], [-2.431, 5.04, 7.081], [-0.104, 2.532, 7.145], [-4.965, 2.52, 7.147], [-10.04, 2.546, 7.163], [-5.068, 5.018, 7.185], [-7.488, 5.02, 7.202], [-7.601, 2.53, 7.207], [-2.888, 1.266, 7.855], [-4.552, 1.247, 7.887], [-0.506, 3.787, 7.918], [-2.179, 3.774, 7.908], [-7.097, 6.313, 7.949], [-5.463, 6.276, 7.991], [-0.114, 1.299, 8.044], [-4.929, 3.745, 8.064], [-7.562, 3.778, 8.121], [-1.671, 1.303, 9.58], [-8.95, 4.174, 9.648], [-3.49, 3.546, 9.675], [-6.225, 3.471, 9.767], [-7.587, 6.729, 9.885], [-2.168, 6.063, 9.906], [-0.145, 4.023, 9.972], [-4.973, 5.928, 10.052], [-1.937, 4.213, 11.858], [-3.177, 1.78, 11.865], [-8.27, 2.836, 11.818], [-7.008, 5.251, 11.799], [-4.614, 4.07, 12.149], [0.371, 2.694, 12.164], [-0.944, 0.259, 12.227], [-5.881, 1.59, 12.136], [-5.391, 6.069, 13.88], [-1.595, 2.338, 13.949], [-0.347, 4.85, 13.93], [-6.64, 3.544, 13.911], [-3.029, 4.769, 14.276], [-9.34, 3.433, 14.243], [-8.071, 5.963, 14.238], [-4.267, 2.248, 14.295], [-1.224, 0.493, 16.006], [-5.027, 4.266, 15.994], [-6.285, 1.731, 15.996], [0.04, 3.033, 16.032], [-6.436, 6.683, 16.311], [-2.63, 2.954, 16.35], [-1.37, 5.45, 16.351], [-7.69, 4.187, 16.339], [-4.648, 2.432, 18.051], [1.673, 3.754, 18.108], [0.425, 1.251, 18.102], [-3.366, 4.948, 18.067], [-2.275, 1.138, 18.43], [-6.048, 4.87, 18.418], [-7.321, 2.342, 18.396], [-1.006, 3.648, 18.466]]}, "structure_relaxed_in_r2scan": {"lattice_angstrom": [[2.518, 5.035, 0.0], [-10.071, 2.518, 0.0], [3.697, 0.858, 31.326]], "species": ["W", "Ir", "Ir", "Ir", "W", "Ir", "Ir", "Ir", "Ir", "W", "Ir", "Ir", "Ir", "W", "Ir", "Ir", "C", "C", "C", "C", "C", "C", "C", "C", "C", "C", "C", "C", "C", "C", "C", "C", "C", "C", "C", "C", "C", "C", "C", "C", "C", "C", "C", "C", "C", "C", "C", "C", "C", "C", "C", "C", "C", "C", "C", "C", "C", "C", "C", "C", "C", "C", "C", "C", "C", "C", "C", "C", "C", "C", "C", "C", "C", "C", "C", "C", "C", "C", "C", "C", "C", "C", "C", "C", "C", "C", "C", "C", "C", "C", "C", "C", "C", "C", "C", "C", "C", "C", "C", "C", "C", "C", "C", "C", "C", "C", "C", "C", "C", "C", "C", "C", "C", "C", "C", "C", "C", "C", "C", "C", "C", "C", "C", "C", "C", "C", "C", "C", "C", "C", "C", "C", "C", "C", "C", "C", "C", "C", "C", "C", "C", "C", "C", "C", "C", "C", "C", "C", "C", "C", "C", "C", "C", "C", "C", "C", "C", "C", "C", "C", "C", "C", "C", "C", "C", "C", "C", "C", "C", "C", "C", "C", "C", "C", "C", "C", "C", "C", "Ir", "Ir", "W", "Ir", "Ir", "Ir", "W", "Ir", "Ir", "Ir", "Ir", "W", "Ir", "Ir", "Ir", "W", "Ir", "Ir", "W", "Ir", "Ir", "W", "Ir", "Ir", "Ir", "Ir", "W", "Ir", "Ir", "W", "Ir", "Ir", "Ir", "Ir", "W", "Ir", "Ir", "W", "Ir", "Ir"], "cartesian_positions_angstrom": [[-6.71, 2.234, -11.214], [-1.592, 0.987, -11.313], [-0.401, 3.6, -11.283], [-5.451, 4.755, -11.259], [-3.075, 3.6, -10.842], [-1.785, 6.01, -10.863], [-8.148, 4.649, -10.922], [-6.862, 7.017, -10.967], [-5.121, 2.95, -9.17], [0.058, 2.229, -9.086], [-7.923, 2.733, -9.009], [-2.581, 2.015, -8.995], [-3.851, 5.378, -8.912], [-6.559, 5.224, -8.764], [-1.133, 4.564, -8.758], [1.64, 4.988, -8.697], [-2.528, 5.023, -7.214], [-5.148, 5.064, -7.157], [0.092, 4.994, -7.143], [-4.612, 2.531, -7.097], [-2.992, 2.489, -7.062], [0.476, 2.508, -7.045], [-7.898, 5.035, -7.018], [-8.033, 2.526, -7.0], [-9.694, 2.508, -6.964], [-2.581, 3.777, -6.312], [-4.994, 1.242, -6.323], [-5.011, 3.798, -6.292], [-2.556, 1.224, -6.271], [-5.104, 6.291, -6.256], [0.09, 3.768, -6.256], [-7.646, 3.772, -6.193], [0.095, 1.267, -6.191], [-7.546, 6.285, -6.162], [-3.782, 6.31, -5.41], [-1.254, 3.754, -5.409], [-6.307, 3.75, -5.397], [-1.249, 1.281, -5.393], [-3.782, 1.207, -5.333], [-3.786, 3.819, -5.338], [-6.303, 6.23, -5.286], [1.277, 3.824, -5.288], [-8.811, 3.777, -5.225], [-1.26, 2.519, -4.49], [-6.293, 2.509, -4.488], [-3.777, 5.049, -4.466], [-1.264, 5.014, -4.467], [-3.779, 2.516, -4.459], [1.261, 5.06, -4.448], [-6.294, 4.999, -4.446], [-8.808, 5.048, -4.408], [-8.813, 2.496, -4.407], [-7.553, 2.518, -3.561], [-7.553, 5.036, -3.561], [-5.036, 2.518, -3.561], [-5.036, 5.036, -3.561], [-2.518, 2.518, -3.561], [-2.518, 5.036, -3.561], [0.0, 0.0, -3.561], [0.0, 2.518, -3.561], [0.0, 5.036, -3.561], [-7.553, 3.777, -2.67], [-7.553, 6.294, -2.67], [-5.036, 3.777, -2.67], [-5.036, 6.294, -2.67], [-2.518, 3.777, -2.67], [-5.036, 1.259, -2.67], [0.0, 1.259, -2.67], [0.0, 3.777, -2.67], [-2.518, 1.259, -2.67], [-3.777, 6.294, -1.78], [-6.294, 3.777, -1.78], [-3.777, 1.259, -1.78], [-3.777, 3.777, -1.78], [-1.259, 1.259, -1.78], [-1.259, 3.777, -1.78], [-6.294, 6.294, -1.78], [-8.812, 3.777, -1.78], [1.259, 3.777, -1.78], [-6.294, 2.518, -0.89], [-6.294, 5.036, -0.89], [-3.777, 2.518, -0.89], [-3.777, 5.036, -0.89], [-1.259, 2.518, -0.89], [-1.259, 5.036, -0.89], [-8.812, 2.518, -0.89], [1.259, 2.518, -0.89], [1.259, 5.036, -0.89], [-2.518, 5.036, 0.0], [-5.036, 2.518, 0.0], [0.0, 5.036, 0.0], [-2.518, 2.518, 0.0], [0.0, 0.0, 0.0], [0.0, 2.518, 0.0], [-5.036, 5.036, 0.0], [-7.553, 2.518, 0.0], [-7.553, 5.036, 0.0], [-2.518, 6.294, 0.89], [-5.036, 3.777, 0.89], [-2.518, 1.259, 0.89], [-2.518, 3.777, 0.89], [0.0, 1.259, 0.89], [0.0, 3.777, 0.89], [-5.036, 6.294, 0.89], [-7.553, 3.777, 0.89], [-7.553, 6.294, 0.89], [-1.259, 3.777, 1.78], [-3.777, 1.259, 1.78], [1.259, 3.777, 1.78], [-1.259, 1.259, 1.78], [-6.294, 6.294, 1.78], [-8.812, 3.777, 1.78], [-3.777, 3.777, 1.78], [-3.777, 6.294, 1.78], [-6.294, 3.777, 1.78], [-1.259, 5.036, 2.67], [-3.777, 2.518, 2.67], [1.259, 5.036, 2.67], [-1.259, 2.518, 2.67], [-8.812, 2.518, 2.67], [1.259, 2.518, 2.67], [-3.777, 5.036, 2.67], [-6.294, 2.518, 2.67], [-6.294, 5.036, 2.67], [0.0, 2.518, 3.561], [0.0, 5.036, 3.561], [-7.553, 5.036, 3.561], [0.0, 0.0, 3.561], [-5.036, 5.036, 3.561], [-7.553, 2.518, 3.561], [-2.518, 2.518, 3.561], [-2.518, 5.036, 3.561], [-5.036, 2.518, 3.561], [-2.517, 3.78, 4.425], [-2.523, 1.255, 4.43], [-0.002, 3.764, 4.445], [-5.043, 1.268, 4.448], [-5.036, 3.781, 4.453], [-0.003, 1.255, 4.454], [-7.551, 3.778, 4.459], [-5.034, 6.298, 4.468], [-7.563, 6.292, 4.466], [-1.267, 3.762, 5.292], [-3.778, 1.272, 5.294], [-1.269, 1.23, 5.327], [-3.772, 3.808, 5.323], [-8.809, 3.802, 5.354], [-6.294, 3.76, 5.357], [1.252, 3.775, 5.379], [-6.297, 6.297, 5.351], [-3.778, 6.298, 5.383], [-1.266, 5.029, 6.117], [-1.285, 2.465, 6.168], [-3.769, 2.579, 6.167], [-8.814, 2.573, 6.223], [-6.288, 4.992, 6.226], [1.237, 5.014, 6.279], [-3.761, 5.05, 6.285], [1.251, 2.542, 6.301], [-6.285, 2.501, 6.3], [-2.527, 2.524, 7.045], [-0.1, 5.026, 7.084], [-2.429, 5.038, 7.087], [-0.098, 2.517, 7.139], [-4.965, 2.527, 7.145], [-10.043, 2.551, 7.16], [-5.061, 5.014, 7.179], [-7.49, 5.028, 7.205], [-7.597, 2.532, 7.208], [-2.9, 1.27, 7.852], [-4.555, 1.254, 7.884], [-0.481, 3.777, 7.929], [-2.174, 3.771, 7.904], [-7.083, 6.322, 7.951], [-5.461, 6.281, 7.989], [-0.102, 1.297, 8.035], [-4.922, 3.753, 8.048], [-7.549, 3.782, 8.107], [-1.65, 1.303, 9.585], [-8.945, 4.247, 9.648], [-3.513, 3.591, 9.654], [-6.221, 3.434, 9.802], [-7.495, 6.796, 9.886], [-2.148, 6.08, 9.896], [-0.063, 4.062, 9.972], [-4.953, 5.864, 10.062], [-1.924, 4.167, 11.812], [-3.211, 1.799, 11.857], [-8.288, 2.804, 11.754], [-6.998, 5.212, 11.733], [-4.621, 4.06, 12.15], [0.398, 2.698, 12.174], [-0.929, 0.275, 12.205], [-5.88, 1.545, 12.102], [-5.392, 6.059, 13.827], [-1.594, 2.347, 13.882], [-0.339, 4.821, 13.846], [-6.64, 3.511, 13.869], [-3.027, 4.761, 14.243], [-9.32, 3.42, 14.184], [-8.045, 5.947, 14.214], [-4.245, 2.233, 14.268], [-1.213, 0.476, 15.938], [-5.039, 4.26, 15.922], [-6.279, 1.721, 15.925], [0.044, 3.012, 15.965], [-6.419, 6.661, 16.252], [-2.614, 2.916, 16.292], [-1.337, 5.413, 16.295], [-7.681, 4.161, 16.279], [-4.648, 2.404, 17.949], [1.67, 3.726, 18.002], [0.425, 1.218, 18.032], [-3.349, 4.913, 17.974], [-2.254, 1.126, 18.348], [-6.036, 4.852, 18.371], [-7.3, 2.292, 18.335], [-0.984, 3.614, 18.389]]}}, {"contact_face": "(11-21)", "contact_strains_percent": [5.6, -2.9], "area_angstrom2": 50.7, "formula": "C164Ir33W11", "electron_barrier_eV": 4.3, "hole_barrier_eV": 1.0, "interface_energy_J_per_m2": 4.27, "k_mesh": [4, 4, 1], "largest_force_eV_per_angstrom": 0.255, "relaxation_settled": true, "thickest_mixed_layer_angstrom": 0.0, "contact_atoms": 44, "contact_atoms_over_3.6_angstrom_from_the_semiconductors": 28, "structure_from_the_learned_potential": {"lattice_angstrom": [[5.035, 5.035, 0.0], [-5.035, 5.035, 0.0], [-0.072, 0.772, 31.593]], "species": ["Ir", "W", "Ir", "Ir", "Ir", "Ir", "W", "Ir", "Ir", "Ir", "W", "Ir", "C", "C", "C", "C", "C", "C", "C", "C", "C", "C", "C", "C", "C", "C", "C", "C", "C", "C", "C", "C", "C", "C", "C", "C", "C", "C", "C", "C", "C", "C", "C", "C", "C", "C", "C", "C", "C", "C", "C", "C", "C", "C", "C", "C", "C", "C", "C", "C", "C", "C", "C", "C", "C", "C", "C", "C", "C", "C", "C", "C", "C", "C", "C", "C", "C", "C", "C", "C", "C", "C", "C", "C", "C", "C", "C", "C", "C", "C", "C", "C", "C", "C", "C", "C", "C", "C", "C", "C", "C", "C", "C", "C", "C", "C", "C", "C", "C", "C", "C", "C", "C", "C", "C", "C", "C", "C", "C", "C", "C", "C", "C", "C", "C", "C", "C", "C", "C", "C", "C", "C", "C", "C", "C", "C", "C", "C", "C", "C", "C", "C", "C", "C", "C", "C", "C", "C", "C", "C", "C", "C", "C", "C", "C", "C", "C", "C", "C", "C", "C", "C", "C", "C", "C", "C", "C", "C", "C", "C", "C", "C", "C", "C", "C", "C", "Ir", "Ir", "Ir", "W", "W", "Ir", "Ir", "Ir", "W", "Ir", "Ir", "Ir", "Ir", "Ir", "W", "Ir", "Ir", "Ir", "W", "Ir", "Ir", "Ir", "W", "Ir", "Ir", "Ir", "W", "Ir", "Ir", "Ir", "W", "Ir"], "cartesian_positions_angstrom": [[3.102, 3.39, -13.599], [-1.91, 3.372, -13.552], [-2.919, 5.894, -13.556], [2.011, 5.855, -13.505], [0.375, 9.128, -12.03], [-0.214, 1.624, -12.008], [-0.262, 6.645, -11.917], [0.297, 4.146, -11.812], [2.262, 7.464, -11.354], [2.274, 2.423, -11.342], [2.992, 4.943, -11.323], [-2.231, 4.953, -11.248], [-0.013, 1.735, -9.772], [-0.004, 6.758, -9.766], [0.015, 3.376, -9.746], [-0.004, 8.403, -9.753], [2.544, 6.258, -9.729], [-2.522, 3.688, -9.728], [-2.5, 6.306, -9.722], [2.499, 3.738, -9.723], [1.252, 1.295, -8.928], [1.268, 6.333, -8.92], [-1.249, 3.724, -8.916], [1.249, 8.771, -8.917], [-1.243, 1.321, -8.902], [-1.262, 8.765, -8.905], [-1.242, 6.362, -8.9], [1.254, 3.733, -8.892], [-3.798, 5.03, -8.055], [3.817, 5.041, -8.04], [-1.236, 5.046, -8.046], [1.227, 5.029, -8.04], [1.29, 7.552, -7.958], [1.283, 2.513, -7.951], [-1.266, 2.518, -7.945], [-1.273, 7.557, -7.94], [-2.513, 5.03, -7.149], [2.519, 5.038, -7.153], [-0.003, 5.035, -7.128], [0.008, 10.07, -7.133], [0.006, 2.513, -7.095], [0.01, 7.556, -7.098], [-2.51, 2.514, -7.082], [2.519, 2.526, -7.077], [2.519, 6.282, -6.218], [-2.517, 3.786, -6.227], [-2.516, 6.284, -6.224], [0.001, 8.82, -6.221], [2.515, 3.795, -6.217], [0.003, 6.292, -6.221], [0.007, 3.778, -6.225], [0.006, 1.254, -6.225], [-3.774, 3.777, -5.337], [-3.777, 6.283, -5.332], [3.782, 6.287, -5.34], [-1.256, 3.788, -5.335], [3.777, 3.782, -5.335], [1.259, 3.787, -5.33], [1.261, 6.29, -5.33], [-1.258, 6.28, -5.334], [1.262, 7.552, -4.448], [1.257, 2.515, -4.453], [-1.259, 7.55, -4.453], [-1.255, 2.516, -4.454], [1.255, 5.039, -4.444], [3.78, 5.034, -4.448], [-1.259, 5.035, -4.441], [-3.775, 5.031, -4.446], [0.0, 0.0, -3.561], [0.0, 2.518, -3.561], [-2.518, 2.518, -3.561], [-2.518, 5.036, -3.561], [2.518, 2.518, -3.561], [2.518, 5.036, -3.561], [0.0, 5.036, -3.561], [0.0, 7.553, -3.561], [0.0, 1.259, -2.67], [0.0, 3.777, -2.67], [-2.518, 3.777, -2.67], [-2.518, 6.294, -2.67], [2.518, 3.777, -2.67], [2.518, 6.294, -2.67], [0.0, 6.294, -2.67], [0.0, 8.812, -2.67], [-3.777, 3.777, -1.78], [1.259, 1.259, -1.78], [-1.259, 1.259, -1.78], [-1.259, 3.777, -1.78], [-1.259, 6.294, -1.78], [3.777, 3.777, -1.78], [1.259, 3.777, -1.78], [1.259, 6.294, -1.78], [-3.777, 5.036, -0.89], [1.259, 2.518, -0.89], [-1.259, 2.518, -0.89], [-1.259, 5.036, -0.89], [-1.259, 7.553, -0.89], [3.777, 5.036, -0.89], [1.259, 5.036, -0.89], [1.259, 7.553, -0.89], [-2.518, 2.518, 0.0], [-2.518, 5.036, 0.0], [0.0, 0.0, 0.0], [0.0, 2.518, 0.0], [0.0, 5.036, 0.0], [0.0, 7.553, 0.0], [2.518, 2.518, 0.0], [2.518, 5.036, 0.0], [-2.518, 3.777, 0.89], [-2.518, 6.294, 0.89], [0.0, 1.259, 0.89], [0.0, 3.777, 0.89], [0.0, 6.294, 0.89], [0.0, 8.812, 0.89], [2.518, 3.777, 0.89], [2.518, 6.294, 0.89], [-1.259, 1.259, 1.78], [-1.259, 3.777, 1.78], [-3.777, 3.777, 1.78], [1.259, 1.259, 1.78], [1.259, 3.777, 1.78], [1.259, 6.294, 1.78], [-1.259, 6.294, 1.78], [3.777, 3.777, 1.78], [-1.259, 2.518, 2.67], [-1.259, 5.036, 2.67], [-3.777, 5.036, 2.67], [1.259, 2.518, 2.67], [1.259, 5.036, 2.67], [1.259, 7.553, 2.67], [-1.259, 7.553, 2.67], [3.777, 5.036, 2.67], [0.0, 0.0, 3.561], [0.0, 2.518, 3.561], [-2.518, 2.518, 3.561], [-2.518, 5.036, 3.561], [2.518, 2.518, 3.561], [2.518, 5.036, 3.561], [0.0, 5.036, 3.561], [0.0, 7.553, 3.561], [2.52, 3.782, 4.449], [-2.52, 6.295, 4.453], [-2.517, 3.782, 4.452], [0.001, 8.809, 4.448], [2.517, 6.298, 4.452], [0.003, 6.289, 4.453], [0.003, 1.256, 4.452], [-0.006, 3.775, 4.451], [1.256, 3.778, 5.329], [-1.263, 6.29, 5.337], [-3.771, 3.775, 5.333], [-1.264, 1.264, 5.333], [1.263, 6.297, 5.355], [-3.772, 6.289, 5.351], [-1.271, 3.774, 5.357], [-1.26, 8.814, 5.339], [1.28, 2.54, 6.23], [3.754, 5.06, 6.23], [1.258, 5.013, 6.243], [-1.255, 7.535, 6.233], [-3.782, 5.008, 6.244], [1.279, 7.575, 6.248], [-1.26, 2.492, 6.249], [-1.277, 5.059, 6.247], [2.526, 2.535, 7.102], [-0.021, 0.024, 7.118], [0.027, 2.538, 7.115], [2.504, 4.966, 7.115], [0.022, 7.594, 7.127], [-0.021, 5.064, 7.131], [2.517, 7.509, 7.132], [-2.526, 4.997, 7.131], [0.159, 1.288, 7.942], [-0.17, 8.861, 7.96], [0.158, 6.351, 7.954], [-0.134, 3.808, 7.971], [-2.914, 6.208, 8.756], [-2.087, 3.672, 8.771], [2.095, 6.184, 8.79], [2.943, 3.673, 8.828], [-0.368, 1.68, 9.884], [-0.484, 6.676, 9.906], [0.443, 4.201, 9.95], [0.423, 9.227, 9.945], [-2.095, 5.002, 11.16], [2.977, 5.024, 11.16], [2.18, 7.532, 11.146], [2.138, 2.482, 11.152], [0.46, 5.722, 12.297], [-0.401, 3.197, 12.341], [-0.396, 8.206, 12.303], [0.458, 0.654, 12.295], [2.118, 3.879, 13.465], [-2.04, 6.398, 13.465], [2.966, 6.401, 13.474], [-2.909, 3.88, 13.481], [0.441, 2.099, 14.69], [-0.407, 9.648, 14.661], [-0.394, 4.614, 14.68], [0.456, 7.129, 14.676], [-2.906, 5.272, 15.766], [-2.07, 2.747, 15.816], [-2.06, 7.796, 15.776], [2.113, 5.273, 15.768], [0.449, 8.584, 17.033], [-0.454, 6.043, 17.045], [-0.401, 1.028, 17.114], [0.437, 3.531, 17.074]]}, "structure_relaxed_in_r2scan": {"lattice_angstrom": [[5.035, 5.035, 0.0], [-5.035, 5.035, 0.0], [0.039, 0.831, 31.536]], "species": ["Ir", "W", "Ir", "Ir", "Ir", "Ir", "W", "Ir", "Ir", "Ir", "W", "Ir", "C", "C", "C", "C", "C", "C", "C", "C", "C", "C", "C", "C", "C", "C", "C", "C", "C", "C", "C", "C", "C", "C", "C", "C", "C", "C", "C", "C", "C", "C", "C", "C", "C", "C", "C", "C", "C", "C", "C", "C", "C", "C", "C", "C", "C", "C", "C", "C", "C", "C", "C", "C", "C", "C", "C", "C", "C", "C", "C", "C", "C", "C", "C", "C", "C", "C", "C", "C", "C", "C", "C", "C", "C", "C", "C", "C", "C", "C", "C", "C", "C", "C", "C", "C", "C", "C", "C", "C", "C", "C", "C", "C", "C", "C", "C", "C", "C", "C", "C", "C", "C", "C", "C", "C", "C", "C", "C", "C", "C", "C", "C", "C", "C", "C", "C", "C", "C", "C", "C", "C", "C", "C", "C", "C", "C", "C", "C", "C", "C", "C", "C", "C", "C", "C", "C", "C", "C", "C", "C", "C", "C", "C", "C", "C", "C", "C", "C", "C", "C", "C", "C", "C", "C", "C", "C", "C", "C", "C", "C", "C", "C", "C", "C", "C", "Ir", "Ir", "Ir", "W", "W", "Ir", "Ir", "Ir", "W", "Ir", "Ir", "Ir", "Ir", "Ir", "W", "Ir", "Ir", "Ir", "W", "Ir", "Ir", "Ir", "W", "Ir", "Ir", "Ir", "W", "Ir", "Ir", "Ir", "W", "Ir"], "cartesian_positions_angstrom": [[3.031, 3.356, -13.605], [-2.007, 3.337, -13.535], [-3.011, 5.859, -13.552], [1.935, 5.8, -13.493], [0.337, 9.134, -12.085], [-0.237, 1.647, -11.959], [-0.323, 6.636, -12.0], [0.302, 4.163, -11.951], [2.199, 7.46, -11.341], [2.248, 2.436, -11.316], [2.979, 4.953, -11.334], [-2.27, 4.965, -11.275], [-0.017, 1.733, -9.782], [-0.022, 6.778, -9.785], [0.016, 3.368, -9.766], [0.0, 8.403, -9.752], [2.542, 6.234, -9.728], [-2.522, 3.71, -9.735], [-2.505, 6.3, -9.723], [2.498, 3.747, -9.724], [1.247, 1.291, -8.934], [1.251, 6.34, -8.937], [-1.252, 3.723, -8.929], [1.256, 8.77, -8.914], [-1.25, 1.312, -8.911], [-1.26, 8.767, -8.914], [-1.252, 6.359, -8.91], [1.251, 3.736, -8.907], [-3.817, 5.034, -8.056], [3.806, 5.035, -8.05], [-1.224, 5.039, -8.062], [1.224, 5.036, -8.056], [1.286, 7.551, -7.97], [1.278, 2.512, -7.967], [-1.274, 2.521, -7.961], [-1.281, 7.554, -7.954], [-2.518, 5.037, -7.169], [2.515, 5.043, -7.156], [0.002, 5.035, -7.139], [-0.006, 10.065, -7.135], [0.001, 2.512, -7.099], [0.003, 7.548, -7.104], [-2.514, 2.522, -7.09], [2.513, 2.516, -7.086], [2.517, 6.29, -6.23], [-2.521, 3.79, -6.233], [-2.515, 6.281, -6.232], [0.003, 8.811, -6.23], [2.517, 3.786, -6.232], [-0.004, 6.288, -6.228], [-0.0, 3.78, -6.23], [0.005, 1.25, -6.228], [-3.777, 3.782, -5.338], [-3.773, 6.289, -5.339], [3.778, 6.288, -5.343], [-1.261, 3.782, -5.343], [3.777, 3.787, -5.342], [1.26, 3.786, -5.343], [1.257, 6.284, -5.342], [-1.26, 6.288, -5.336], [1.26, 7.55, -4.453], [1.26, 2.52, -4.453], [-1.26, 7.557, -4.454], [-1.26, 2.517, -4.453], [1.258, 5.034, -4.447], [3.778, 5.038, -4.448], [-1.258, 5.033, -4.449], [-3.776, 5.036, -4.448], [0.0, 0.0, -3.561], [0.0, 2.518, -3.561], [-2.518, 2.518, -3.561], [-2.518, 5.036, -3.561], [2.518, 2.518, -3.561], [2.518, 5.036, -3.561], [0.0, 5.036, -3.561], [0.0, 7.553, -3.561], [0.0, 1.259, -2.67], [0.0, 3.777, -2.67], [-2.518, 3.777, -2.67], [-2.518, 6.294, -2.67], [2.518, 3.777, -2.67], [2.518, 6.294, -2.67], [0.0, 6.294, -2.67], [0.0, 8.812, -2.67], [-3.777, 3.777, -1.78], [1.259, 1.259, -1.78], [-1.259, 1.259, -1.78], [-1.259, 3.777, -1.78], [-1.259, 6.294, -1.78], [3.777, 3.777, -1.78], [1.259, 3.777, -1.78], [1.259, 6.294, -1.78], [-3.777, 5.036, -0.89], [1.259, 2.518, -0.89], [-1.259, 2.518, -0.89], [-1.259, 5.036, -0.89], [-1.259, 7.553, -0.89], [3.777, 5.036, -0.89], [1.259, 5.036, -0.89], [1.259, 7.553, -0.89], [-2.518, 2.518, 0.0], [-2.518, 5.036, 0.0], [0.0, 0.0, 0.0], [0.0, 2.518, 0.0], [0.0, 5.036, 0.0], [0.0, 7.553, 0.0], [2.518, 2.518, 0.0], [2.518, 5.036, 0.0], [-2.518, 3.777, 0.89], [-2.518, 6.294, 0.89], [0.0, 1.259, 0.89], [0.0, 3.777, 0.89], [0.0, 6.294, 0.89], [0.0, 8.812, 0.89], [2.518, 3.777, 0.89], [2.518, 6.294, 0.89], [-1.259, 1.259, 1.78], [-1.259, 3.777, 1.78], [-3.777, 3.777, 1.78], [1.259, 1.259, 1.78], [1.259, 3.777, 1.78], [1.259, 6.294, 1.78], [-1.259, 6.294, 1.78], [3.777, 3.777, 1.78], [-1.259, 2.518, 2.67], [-1.259, 5.036, 2.67], [-3.777, 5.036, 2.67], [1.259, 2.518, 2.67], [1.259, 5.036, 2.67], [1.259, 7.553, 2.67], [-1.259, 7.553, 2.67], [3.777, 5.036, 2.67], [0.0, 0.0, 3.561], [0.0, 2.518, 3.561], [-2.518, 2.518, 3.561], [-2.518, 5.036, 3.561], [2.518, 2.518, 3.561], [2.518, 5.036, 3.561], [0.0, 5.036, 3.561], [0.0, 7.553, 3.561], [2.522, 3.78, 4.447], [-2.519, 6.296, 4.451], [-2.52, 3.777, 4.451], [-0.0, 8.81, 4.45], [2.519, 6.296, 4.451], [0.002, 6.293, 4.455], [0.001, 1.257, 4.453], [-0.007, 3.775, 4.453], [1.258, 3.78, 5.322], [-1.263, 6.296, 5.336], [-3.772, 3.773, 5.333], [-1.263, 1.258, 5.334], [1.266, 6.292, 5.349], [-3.769, 6.293, 5.347], [-1.271, 3.778, 5.354], [-1.258, 8.812, 5.34], [1.273, 2.546, 6.228], [3.76, 5.053, 6.23], [1.257, 5.012, 6.241], [-1.26, 7.54, 6.236], [-3.772, 5.006, 6.238], [1.276, 7.571, 6.244], [-1.263, 2.491, 6.248], [-1.278, 5.061, 6.25], [2.52, 2.562, 7.095], [-0.007, 0.021, 7.108], [0.023, 2.541, 7.117], [2.509, 4.964, 7.1], [0.023, 7.587, 7.128], [-0.019, 5.062, 7.141], [2.514, 7.52, 7.132], [-2.531, 5.012, 7.128], [0.155, 1.28, 7.938], [-0.168, 8.855, 7.961], [0.148, 6.349, 7.968], [-0.16, 3.799, 7.979], [-2.902, 6.22, 8.766], [-2.101, 3.668, 8.776], [2.106, 6.158, 8.804], [2.968, 3.673, 8.859], [-0.38, 1.68, 9.874], [-0.453, 6.66, 9.924], [0.461, 4.18, 9.95], [0.451, 9.25, 9.94], [-2.093, 5.002, 11.131], [3.001, 5.033, 11.149], [2.178, 7.523, 11.135], [2.172, 2.487, 11.137], [0.503, 5.728, 12.293], [-0.391, 3.19, 12.33], [-0.368, 8.205, 12.267], [0.471, 0.661, 12.293], [2.134, 3.871, 13.456], [-2.009, 6.391, 13.431], [2.965, 6.409, 13.449], [-2.924, 3.89, 13.46], [0.488, 2.095, 14.657], [-0.42, 9.669, 14.628], [-0.366, 4.617, 14.632], [0.457, 7.154, 14.641], [-2.862, 5.292, 15.73], [-2.016, 2.772, 15.784], [-2.05, 7.818, 15.742], [2.081, 5.312, 15.736], [0.515, 8.61, 16.976], [-0.424, 6.073, 16.976], [-0.374, 1.052, 17.071], [0.444, 3.549, 17.015]]}}], "run_times": ["structure search with the learned potential PET-MAD, 2 runs (208 to 218 atoms): 1,155 to 1,494 s each on 16 vCPUs (AMD EPYC, Intel Xeon).", "r²SCAN relaxation in our DFT code, 2 runs (208 to 218 atoms): 361 to 697 s each on 16 vCPUs (AMD EPYC, Intel Xeon).", "r²SCAN single point in our DFT code (218 atoms): 778 s on 16 vCPUs (AMD EPYC).", "r²SCAN single point in our DFT code (208 atoms): 132 s on 16 vCPUs (AMD EPYC)."]}